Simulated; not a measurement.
{"formula": "Rh2IrPd", "space_group": "R-3m", "property": "relaxed structure and formation energy", "method": {"name": "r²SCAN", "program": "dft", "known_error": "On alloys and other crystals with few anions or none in our tests, it missed measured formation enthalpies by 0.05 eV per atom and volumes by 1.5% on average. Its competing phases and elements may have used any of our builds. Put on one zero, their energies agreed within 0.13 meV per atom in nine of ten, but about one magnetic run in fifty ended in another state."}, "notes": ["A learned potential took the relaxation's first steps, and DFT finished it. No distortion of lower symmetry was looked for, except any that an order of spins or orbitals brings, so the crystal may be unstable against one.", "The values with spin–orbit coupling rest on a further run, with no atom moved. All the others leave it out.", "The hull is built from a list of measured and predicted phases of these elements, in the same method. Most of those were relaxed by a learned potential and then loosely by DFT, which in a few left the potential's cell as it was.", "In our tests the cohesive energies of 22 transition metals missed by 0.4 eV per atom on average, and a compound carries its elements' errors in proportion.", "The states at the Fermi level are averaged over about 0.1 eV.", "The formation energy is relative to fcc Rh, fcc Ir and fcc Pd (ferromagnetic in r²SCAN, unlike the real metal; the moments lower that metal by about 10 meV per Pd atom).", "Our list of phases has no other structure of this formula, so none was compared."], "structure": {"cell": {"a": 2.714, "c": 26.573}, "sites": [["Rh", "6c", 0, 0, 0.252], ["Ir", "3a", 0, 0, 0], ["Pd", "3b", 0, 0, 0.5]], "relaxed_in": "r²SCAN", "before_relaxation": {"source": "a calculated one from the Alexandria database", "space_group": "R-3m", "cell": {"a": 2.739, "c": 26.858}, "sites": [["Rh", "6c", 0, 0, 0.252], ["Ir", "3a", 0, 0, 0], ["Pd", "3b", 0, 0, 0.5]]}}, "values": {"formation_energy_eV_per_atom": 0.02, "energy_above_hull_meV_per_atom": 39, "cohesive_energy_eV_per_atom": 5.51, "band_gap_eV": 0.0, "states_at_fermi_level_per_eV_per_atom": 1.22, "unenhanced_sommerfeld_coefficient_mJ_per_K2_per_mol_of_atoms": 2.88, "density_g_per_cm3": 14.82, "volume_Å3_per_atom": 14.13, "magnetic_order": "none", "formation_energy_with_spin_orbit_eV_per_atom": 0.013, "band_gap_with_spin_orbit_eV": 0.0, "states_at_fermi_level_with_spin_orbit_per_eV_per_atom": 1.22, "dimensions_of_bonding": 3, "is_polar": false, "nearest_neighbours_Å": {"Rh–Ir": 2.67, "Pd–Pd": 2.71}, "neighbours": {"Rh": "3 Ir at 2.67 Å, 6 Rh at 2.71 Å and 3 Pd at 2.76 Å [cuboctahedron]", "Ir": "6 Rh at 2.67 Å and 6 Ir at 2.71 Å [cuboctahedron]", "Pd": "6 Pd at 2.71 Å and 6 Rh at 2.76 Å [cuboctahedron]"}, "lowest_mixture_of_other_formulas": [{"formula": "Rh2Ir", "space_group": "Immm", "share_of_atoms": 0.75, "formation_energy_eV_per_atom": -0.025, "structure_is_from": "Alexandria"}, {"formula": "Pd", "share_of_atoms": 0.25}], "energy_above_that_mixture_meV_per_atom": 39}, "notes_on_the_results": {"notes": ["No lower state came from starting with parallel or opposed spins."]}, "run_times": {"relaxation_and_ground_state": ["The learned potential PET-MAD, first guess at the structure, which DFT may not use (4 atoms): 12 s on 4 vCPUs (AMD EPYC).", "r²SCAN single point, 13 runs: from 6 s (4 atoms, 675 k-points, light settings) to 16 s (8 atoms, 361 k-points, spin-polarised, light settings) on 4 vCPUs (AMD EPYC), summing to 2.0 min.", "r²SCAN single point, 4 runs (8 atoms, 392 k-points, spin-polarised, light settings): 8 to 12 s each on 16 vCPUs (AMD EPYC), summing to 40 s.", "r²SCAN relaxation (4 atoms, 784 k-points, 5 steps): 11 s on 4 vCPUs (AMD EPYC).", "r²SCAN relaxation (4 atoms, 3,456 k-points, 5 steps): 12 s on 16 vCPUs (AMD EPYC).", "r²SCAN single point with band energies (4 atoms, 1,024 k-points, bands at 338 k-points): 13 s on 4 vCPUs (AMD EPYC).", "r²SCAN single point with density of states (4 atoms, 2,646 k-points): 20 s on 4 vCPUs (AMD EPYC).", "r²SCAN+SOC single point with density of states (4 atoms, 2,646 k-points): 22 s on 16 vCPUs (AMD EPYC).", "Together these used 32 vCPU-minutes."]}}